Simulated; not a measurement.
{"formula": "BaIn2Se4", "space_group": "Fddd", "property": "point defect", "of": {"defect": "Tm on In's site", "site": ["In", "32h", 0.0868, 0.3043, 0.2498]}, "method": {"name": "HSE06 supercell at one k-point, with the atoms held where r²SCAN+rVV10 left them after a search in PBEsol, and corrected for its size, with the 4f electrons of Tm held in the core, as many as Tm³⁺ has", "program": "VASP 6.6.1, with our DFT code for the band gap and the permittivities, and pydefect 0.10.1 for the correction", "known_error": "This sort of defect wasn't checked systematically, but donors' levels deeper than 0.1 eV were 0.3 eV from measured ones on average, and anion vacancies' 0.5 eV; any level at which the 4f shell of Tm gains or loses an electron is missing, and so is any charge that needs one."}, "notes": ["Charges from +2 to −2 were calculated, in a supercell of 56 atoms whose images lie 13.2 Å apart. There, at one mean-value k-point, away from Γ, VASP relaxed 19 defect structures with PBEsol, and then, with r²SCAN+rVV10, the best at each charge that the defect held. A relaxation stops, often at its first step in the second functional, once it is predicted to gain under 4 meV more in the first or 8 meV in the second, and that gain is counted. One that runs out of steps may have up to 50 meV left. The size correction (after Kumagai and Oba) uses a static permittivity of 8.0 to 10.6 by axis. Of two sites it is on the one that is lowest at a charge of 0, by 0.07 eV in PBEsol. Its other charges were started only there, and on another site its levels may differ.", "An electron that might trap itself beside it wasn't sought. Only the nearest neighbours are listed, so longer bonds may be left out.", "The remaining notes are on the crystal's structure and ground state.", "The gap in r²SCAN+rVV10 is typically 20 to 30% too narrow, by our tests."], "caution": "Some of these results are doubtful; see the notes after them.", "structure": {"origin_choice": 2, "cell": {"a": 13.639, "b": 22.529, "c": 22.768}, "sites": [["Ba", "8a", 0.125, 0.125, 0.125], ["Ba", "8b", 0.125, 0.125, 0.625], ["Ba", "16g", 0.125, 0.125, 0.3726], ["In", "32h", 0.0868, 0.3043, 0.2498], ["In", "32h", 0.1245, 0.2613, 0.7507], ["Se", "32h", 0.001, 0.25, 0.3372], ["Se", "32h", 0.0014, 0.2504, 0.6633], ["Se", "32h", 0.0043, 0.0927, 0.2488], ["Se", "32h", 0.0166, 0.0853, 0.7512]], "relaxed_in": "r²SCAN+rVV10", "starting_structure": "a calculated one from the Materials Project"}, "values": {"host_band_gap_eV": 2.67, "stable_charges": [0], "transition_levels": []}, "ground_state": {"method": "r²SCAN+rVV10", "program": "our DFT code", "energy_above_hull_meV_per_atom": 0, "magnetic_order": "none"}, "notes_on_the_results": {"notes": ["VASP then ran HSE06 on three of the defect's structures and on the perfect cell, with the atoms held. Those are the states that were stable in r²SCAN or might become so, and the hybrid hasn't tested any other charge. The valence-band top is the perfect cell's highest level, moved by r²SCAN's step from its k-point to the true top, and the gap of 2.7 eV is HSE06's by our DFT code.", "The defect is neutral at every Fermi level, with no level found in the gap. No positive state was found to be stable in the gap. No negative state was found to be stable in the gap (though the crossing (0/−2) lies only 0.03 eV inside the conduction band).", "Counting from the valence-band top, the study from r²SCAN+rVV10's energies, in the same gap, has (0/−2) at 2.58 eV.", "At a charge of 0, it has 4 Se at 2.67 to 2.72 Å, where In had 4 Se at 2.55 to 2.63 Å, and lies 0.3 Å off the site.", "At a charge of −2 at least one starting structure didn't settle, or rearranged the whole cell, and is left out. The 4f electrons of Tm are held in the core, so any band edge, level or trapping that they would bring is left out.", "HSE06 often makes so wide a gap too narrow, by a few tenths of an eV or, in the widest, by over 2 eV, so levels may lie further from one edge or both than is given, and one just inside the true gap may be missed."]}, "run_times": {"this_property": ["Our DFT code, r²SCAN single point, 2 runs (56 atoms): 13 s (9 k-points) and 30 s (3×3×3 k-mesh) on 16 vCPUs (AMD EPYC).", "Our DFT code, r²SCAN single point with band energies, 3 runs (56 atoms): from 22 s (9 k-points, bands at 4 k-points) to 35 s (3×3×3 k-mesh, bands at 4 k-points) on 16 vCPUs (AMD EPYC), summing to 90 s.", "Our DFT code, HSE06 single point (56 atoms, 3 k-points): 6.6 min on 32 vCPUs (AMD EPYC).", "Our DFT code, r²SCAN DFPT Γ-point phonons, permittivity and Born charges with their ground state (56 atoms, 2×2×2 k-mesh, further k-points of its own for the field's response): 9.4 min on 16 vCPUs (AMD EPYC).", "pydefect, finite-size charge corrections, 27 runs: 2 to 4 s each on 4 vCPUs (AMD EPYC), summing to 68 s.", "Its runs, timed or not, include those on the perfect crystal, and the semilocal search for the defect's structures."]}}